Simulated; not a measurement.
{"material": "monolayer α-In₂Se₃ (tetrahedral In down) on AuIn₂(111)", "family": "contacts to monolayer semiconductors", "design": {"channel": "tetra-down-In2Se3", "contact": "AuIn2", "face": null}, "system": "monolayer α-In₂Se₃ (tetrahedral In down) on AuIn₂(111)", "channel": "α-In₂Se₃ (tetrahedral In down)", "contact": "AuIn₂", "contact_structure": "fluorite", "contact_face": "(111)", "method": "One unstrained sheet on a slab of the contact, relaxed in r²SCAN+rVV10 by our DFT code, with 0.1 eV of Gaussian smearing, from a structure that the learned potential PET-MAD had chosen and relaxed. The free sheet's HSE06 band edges, with spin–orbit shifts from r²SCAN in VASP, are placed by the electrostatic potential at the sheet's innermost atoms. The values are the cells' weighted mean.", "check_against_measurements": {"summary": "Against published spectra of 18 monolayers on clean conductors (such as those of Bruix et al.), hole barriers were 0.20 eV off (root mean square, and 0.64 at worst), and the change from one channel to another 0.13 eV off, while three monolayer transistors' electron barriers (Xing et al. and Liu et al.) were 0.16 to 0.63 eV under the calculated ones. The change from one contact to another is much less sure: in those spectra it was 0.23 eV off, no better than predicting no change (0.20), and in devices, mostly of thicker flakes that were calculated as one sheet, it was 0.34 eV off against 0.42, a gain that rests on one laboratory's series, with only 5 of 14 large calculated changes measured at half their size or more. One more measured contact gave no result, as its relaxation didn't settle. A later comparison, with one spectrum each of MoSSe, WSSe, PtTe₂, phosphorene, arsenene and PbI₂ (such as that of Sakano et al.), was worse: their hole barriers were 0.38 eV off (0.73 for phosphorene), and a change of channel 0.41 eV, against 0.73 for predicting none. Beyond those, only the dichalcogenides of Mo and W, PtSe₂, InSe and GaSe were compared. The other properties, the metallic compounds and most of the other contacts weren't.", "properties": {"electron barrier": {"bar": "missed, with an error of 0.23 eV in a change of contact in spectra, against 0.20 for predicting no change, though it met the bar in devices and, over all the spectra, for a change of channel", "least_change_taken_as_resolved": "0.45 eV"}, "hole barrier": {"bar": "missed, with an error of 0.23 eV in a change of contact in spectra, against 0.20 for predicting no change, though it met the bar in devices and, over all the spectra, for a change of channel", "least_change_taken_as_resolved": "0.45 eV"}}, "failed": {"a barrier's change between two contacts, against spectra": "an error in a change of 0.23 eV, against a bar of 0.40 and 0.20 for predicting no change, though it beat that against devices"}}, "limits": "This is an ideal, clean and static contact to an undoped sheet, unlike a metal that is evaporated straight onto one. The free sheet's edges are moved rigidly, which leaves out the contact's screening of the gap and the mixing of their states. Barriers read from transistors can be far lower. Only pure Fe, Co and Ni have spin, and no charge density wave is looked for, though a contact's free top layer can relax into one. The sheet can shift one thin slab's work function by up to about 0.3 eV.", "notes": ["its edges are moved with the potential at its middle, so once carriers enter a band that lies on one side, the barriers can be off by about 0.3 eV"], "definitions": "The electron barrier is the sheet's conduction edge less the Fermi level, and the hole barrier the Fermi level less its valence edge. The spacing is between the two facing planes of atoms. The work of separation parts the two without letting either relax.", "free_sheet": {"structure": "α", "lattice_A": [4.028, 4.028], "ionisation_energy_eV": 5.498, "electron_affinity_eV": 3.96}, "values": {"electron_barrier_eV": 0.173, "hole_barrier_eV": 1.365, "work_function_of_slab_underside_eV": 4.213, "vacuum_level_change_on_adding_sheet_eV": 1.296, "rigid_work_of_separation_J_per_m2": 0.341, "spacing_between_outer_planes_A": 2.91}, "cells": [{"contact_thickness": "9 planes", "contact_strains": [0.0076, 0.0076], "area_A2": 56.2, "weight": 0.5, "values": {"electron_barrier_eV": 0.157, "hole_barrier_eV": 1.38, "work_function_of_slab_underside_eV": 4.196, "vacuum_level_change_on_adding_sheet_eV": 1.298, "rigid_work_of_separation_J_per_m2": 0.339, "spacing_between_outer_planes_A": 2.9}, "largest_force_eV_per_A": 0.006, "structure_from_learned_potential": {"cell_A": [[8.056, 0.0, 0.0], [-4.028, 6.976, 0.0], [0.0, 0.0, 32.994]], "symbols": ["Se", "In", "Se", "In", "Se", "Se", "In", "Se", "In", "Se", "Se", "In", "Se", "In", "Se", "Se", "In", "Se", "In", "Se", "In", "In", "In", "Au", "Au", "Au", "In", "In", "In", "In", "In", "In", "Au", "Au", "Au", "In", "In", "In", "In", "In", "In", "Au", "Au", "Au", "In", "In", "In"], "positions_A": [[0.265, 0.111, 19.262], [0.272, 2.478, 20.482], [0.273, 2.446, 22.981], [2.294, 1.278, 24.696], [0.276, 0.114, 25.982], [-1.744, 3.612, 19.186], [-1.705, 5.915, 20.479], [-1.733, 5.94, 22.979], [0.276, 4.767, 24.687], [-1.734, 3.606, 25.992], [4.313, 0.124, 19.178], [4.306, 2.438, 20.498], [4.307, 2.445, 23.001], [6.312, 1.28, 24.697], [4.304, 0.111, 25.994], [2.296, 3.592, 19.192], [2.244, 5.905, 20.489], [2.294, 5.931, 22.987], [4.304, 4.76, 24.698], [2.287, 3.602, 25.992], [0.001, 0.004, 16.272], [4.026, 2.315, 16.334], [-0.004, 4.66, 16.381], [2.682, 4.655, 15.463], [-1.34, 6.97, 15.453], [-1.339, 2.33, 15.462], [1.343, 2.326, 14.514], [-2.685, 4.651, 14.514], [1.343, 6.976, 14.514], [2.685, 4.651, 12.596], [2.685, 0.0, 12.596], [-1.343, 2.326, 12.596], [1.343, 2.326, 11.658], [-2.685, 4.651, 11.658], [1.343, 6.976, 11.658], [0.0, 0.0, 10.691], [4.028, 2.326, 10.691], [0.0, 4.651, 10.691], [1.343, 2.326, 8.791], [5.37, 4.651, 8.791], [5.37, 0.0, 8.791], [0.0, 0.0, 7.813], [4.028, 2.326, 7.813], [0.0, 4.651, 7.813], [2.685, 4.651, 7.0], [2.685, 0.0, 7.0], [-1.343, 2.326, 7.0]]}, "structure_after_dft": {"cell_A": [[8.056, 0.0, 0.0], [-4.028, 6.976, 0.0], [0.0, 0.0, 32.994]], "symbols": ["Se", "In", "Se", "In", "Se", "Se", "In", "Se", "In", "Se", "Se", "In", "Se", "In", "Se", "Se", "In", "Se", "In", "Se", "In", "In", "In", "Au", "Au", "Au", "In", "In", "In", "In", "In", "In", "Au", "Au", "Au", "In", "In", "In", "In", "In", "In", "Au", "Au", "Au", "In", "In", "In"], "positions_A": [[0.257, 0.109, 19.253], [0.256, 2.472, 20.472], [0.262, 2.439, 22.982], [2.292, 1.28, 24.671], [0.274, 0.116, 25.976], [-1.759, 3.608, 19.195], [-1.713, 5.915, 20.466], [-1.74, 5.937, 22.978], [0.275, 4.769, 24.661], [-1.738, 3.61, 25.983], [4.306, 0.12, 19.191], [4.296, 2.434, 20.485], [4.299, 2.439, 22.996], [6.312, 1.282, 24.675], [4.303, 0.113, 25.985], [2.281, 3.581, 19.204], [2.246, 5.899, 20.475], [2.292, 5.924, 22.985], [4.3, 4.763, 24.671], [2.284, 3.604, 25.983], [0.004, 0.003, 16.26], [4.029, 2.318, 16.325], [-0.002, 4.657, 16.347], [2.686, 4.656, 15.403], [-1.344, 6.974, 15.397], [-1.34, 2.324, 15.401], [1.343, 2.326, 14.524], [-2.685, 4.651, 14.524], [1.343, 6.976, 14.524], [2.685, 4.651, 12.571], [2.685, 0.0, 12.571], [-1.343, 2.326, 12.571], [1.343, 2.326, 11.672], [-2.685, 4.651, 11.672], [1.343, 6.976, 11.672], [0.0, 0.0, 10.739], [4.028, 2.326, 10.739], [0.0, 4.651, 10.739], [1.343, 2.326, 8.807], [5.37, 4.651, 8.807], [5.37, 0.0, 8.807], [0.0, 0.0, 7.913], [4.028, 2.326, 7.913], [0.0, 4.651, 7.913], [2.685, 4.651, 6.979], [2.685, 0.0, 6.979], [-1.343, 2.326, 6.979]]}}, {"contact_thickness": "12 planes", "contact_strains": [0.0076, 0.0076], "area_A2": 56.2, "weight": 0.5, "values": {"electron_barrier_eV": 0.188, "hole_barrier_eV": 1.349, "work_function_of_slab_underside_eV": 4.231, "vacuum_level_change_on_adding_sheet_eV": 1.295, "rigid_work_of_separation_J_per_m2": 0.343, "spacing_between_outer_planes_A": 2.92}, "largest_force_eV_per_A": 0.011, "structure_from_learned_potential": {"cell_A": [[8.056, 0.0, 0.0], [-4.028, 6.976, 0.0], [0.0, 0.0, 36.791]], "symbols": ["Se", "In", "Se", "In", "Se", "Se", "In", "Se", "In", "Se", "Se", "In", "Se", "In", "Se", "Se", "In", "Se", "In", "Se", "In", "In", "In", "Au", "Au", "Au", "In", "In", "In", "In", "In", "In", "Au", "Au", "Au", "In", "In", "In", "In", "In", "In", "Au", "Au", "Au", "In", "In", "In", "In", "In", "In", "Au", "Au", "Au", "In", "In", "In"], "positions_A": [[0.265, 0.101, 23.058], [0.275, 2.468, 24.28], [0.28, 2.437, 26.777], [2.302, 1.272, 28.492], [0.284, 0.108, 29.779], [-1.738, 3.608, 22.986], [-1.7, 5.913, 24.276], [-1.726, 5.936, 26.775], [0.287, 4.761, 28.477], [-1.722, 3.601, 29.789], [4.321, 0.117, 22.977], [4.316, 2.431, 24.297], [4.316, 2.439, 26.799], [6.32, 1.275, 28.497], [4.312, 0.103, 29.791], [2.302, 3.58, 22.992], [2.247, 5.892, 24.289], [2.305, 5.925, 26.787], [4.313, 4.752, 28.497], [2.294, 3.596, 29.789], [0.003, 0.003, 20.074], [4.028, 2.314, 20.131], [-0.0, 4.66, 20.197], [2.683, 4.655, 19.259], [-1.339, 6.966, 19.251], [-1.334, 2.331, 19.258], [1.343, 2.326, 18.326], [-2.685, 4.651, 18.326], [1.343, 6.976, 18.326], [2.685, 4.651, 16.384], [2.685, 0.0, 16.384], [-1.343, 2.326, 16.384], [1.343, 2.326, 15.476], [-2.685, 4.651, 15.476], [1.343, 6.976, 15.476], [0.0, 0.0, 14.494], [4.028, 2.326, 14.494], [0.0, 4.651, 14.494], [1.343, 2.326, 12.629], [5.37, 4.651, 12.629], [5.37, 0.0, 12.629], [0.0, 0.0, 11.657], [4.028, 2.326, 11.657], [0.0, 4.651, 11.657], [2.685, 4.651, 10.717], [2.685, 0.0, 10.717], [-1.343, 2.326, 10.717], [0.0, 0.0, 8.796], [4.028, 2.326, 8.796], [0.0, 4.651, 8.796], [2.685, 4.651, 7.824], [2.685, 0.0, 7.824], [-1.343, 2.326, 7.824], [1.343, 2.326, 7.0], [5.37, 4.651, 7.0], [5.37, 0.0, 7.0]]}, "structure_after_dft": {"cell_A": [[8.056, 0.0, 0.0], [-4.028, 6.976, 0.0], [0.0, 0.0, 36.791]], "symbols": ["Se", "In", "Se", "In", "Se", "Se", "In", "Se", "In", "Se", "Se", "In", "Se", "In", "Se", "Se", "In", "Se", "In", "Se", "In", "In", "In", "Au", "Au", "Au", "In", "In", "In", "In", "In", "In", "Au", "Au", "Au", "In", "In", "In", "In", "In", "In", "Au", "Au", "Au", "In", "In", "In", "In", "In", "In", "Au", "Au", "Au", "In", "In", "In"], "positions_A": [[0.263, 0.102, 23.04], [0.266, 2.468, 24.247], [0.268, 2.43, 26.757], [2.3, 1.274, 28.451], [0.281, 0.109, 29.752], [-1.75, 3.6, 22.969], [-1.705, 5.905, 24.242], [-1.734, 5.931, 26.754], [0.283, 4.762, 28.432], [-1.727, 3.605, 29.76], [4.309, 0.114, 22.965], [4.304, 2.428, 24.266], [4.306, 2.431, 26.779], [6.317, 1.276, 28.454], [4.31, 0.103, 29.764], [2.289, 3.575, 22.977], [2.247, 5.892, 24.25], [2.3, 5.917, 26.76], [4.308, 4.754, 28.45], [2.288, 3.599, 29.762], [0.003, 0.003, 20.022], [4.029, 2.316, 20.07], [-0.002, 4.657, 20.113], [2.684, 4.657, 19.167], [-1.346, 6.972, 19.161], [-1.339, 2.322, 19.165], [1.343, 2.326, 18.298], [-2.685, 4.651, 18.298], [1.343, 6.976, 18.298], [2.685, 4.651, 16.35], [2.685, 0.0, 16.35], [-1.343, 2.326, 16.35], [1.343, 2.326, 15.445], [-2.685, 4.651, 15.445], [1.343, 6.976, 15.445], [0.0, 0.0, 14.556], [4.028, 2.326, 14.556], [0.0, 4.651, 14.556], [1.343, 2.326, 12.607], [5.37, 4.651, 12.607], [5.37, 0.0, 12.607], [0.0, 0.0, 11.732], [4.028, 2.326, 11.732], [0.0, 4.651, 11.732], [2.685, 4.651, 10.784], [2.685, 0.0, 10.784], [-1.343, 2.326, 10.784], [0.0, 0.0, 8.873], [4.028, 2.326, 8.873], [0.0, 4.651, 8.873], [2.685, 4.651, 7.97], [2.685, 0.0, 7.97], [-1.343, 2.326, 7.97], [1.343, 2.326, 7.049], [5.37, 4.651, 7.049], [5.37, 0.0, 7.049]]}}], "notes_on_the_results": {"notes": ["the sheet is polar, so its ionisation energy and affinity are those of the side that faces the contact; on the free sheet's far side the vacuum level differs from that side's by +1.36 eV, in r²SCAN", "in the slab's own method the sheet's conduction edge lies at +0.01 eV from the Fermi level, so with 0.1 eV of smearing electrons enter that band and hold the Fermi level there; the electron barrier uses HSE06's edge with its spin–orbit shift, which lies at +0.17 eV from that one"]}, "run_times": ["starting structure from the learned potential PET-MAD, 2 runs (47 to 56 atoms): 21 to 26 s each on 16 vCPUs (AMD EPYC, Intel Xeon).", "r²SCAN+rVV10 relaxation in our DFT code, 2 runs (47 to 56 atoms): 232 to 273 s each on 16 vCPUs (AMD EPYC).", "r²SCAN+rVV10 single point in our DFT code, 2 runs (47 to 56 atoms): 130 to 255 s each on 16 vCPUs (AMD EPYC).", "r²SCAN+rVV10 single points on the whole and its two parts in our DFT code, 2 runs (47 to 56 atoms): 125 to 202 s each on 16 vCPUs (AMD EPYC)."]}